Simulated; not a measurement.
{"formula": "FrSbO3", "space_group": "R-3", "property": "electric field gradients and quadrupole couplings", "method": {"name": "r²SCAN+rVV10", "program": "dft", "known_error": "In our tests on 74 crystals, 83 quadrupole couplings of various elements lay typically 10% from the measured ones, and within 25% four times in five, though small ones can be far off."}, "notes": ["The gradients are for atoms at rest. Vzz is the tensor's principal value of largest size. A coupling is the size of eQVzz/h, for the isotope's tabulated quadrupole moment Q (Stone, IAEA, INDC(NDS)-0833, 2021).", "Spin–orbit coupling is left out, which can move the gradients at and beside Sb. In our tests it moved some heavy elements' by next to nothing, and Bi's in Bi₂Se₃ by over half.", "We haven't compared a gradient at Fr with measurement, so the known error doesn't cover it.", "The remaining notes are on the crystal's structure and ground state.", "Nearly all the compounds of Fr from which the hull is built are copies of like elements' compounds, so a missing competing phase is likelier than usual.", "The gap in r²SCAN+rVV10 is typically 20 to 30% too narrow, by our tests."], "caution": "Some of these results are doubtful; see the notes after them.", "values": {"sites": {"Fr": {"Vzz_1e21_V_per_m2": -3.59, "asymmetry": 0.0}, "Sb": {"Vzz_1e21_V_per_m2": 1.98, "asymmetry": 0.0, "Vzz_axis": "along c", "isotope": "121Sb", "quadrupole_coupling_size_MHz": 26.0, "highest_NQR_line_MHz": 7.8}, "O": {"Vzz_1e21_V_per_m2": 8.59, "asymmetry": 0.84, "isotope": "17O", "quadrupole_coupling_size_MHz": 5.32, "highest_NQR_line_MHz": 1.44}}}, "structure": {"cell": {"a": 5.394, "c": 25.572}, "sites": [["Fr", "6c", 0, 0, 0.1152], ["Sb", "6c", 0, 0, 0.3334], ["O", "18f", 0.0002, 0.3996, 0.9555]], "relaxed_in": "r²SCAN+rVV10", "starting_structure": "a guess, made by putting other elements into another crystal's structure, with its cell estimated from like compounds, by learned potentials and a fit to DFT's volumes"}, "ground_state": {"method": "r²SCAN+rVV10", "program": "dft", "energy_above_hull_meV_per_atom": 0, "magnetic_order": "none"}, "notes_on_the_results": {"notes": ["By Löwdin's projections, Sb's p orbital along the axis of Vzz holds 0.59 electrons, and the two across it 0.59 each on average. These counts move charge from anions to cations, so they compare only between sites with like neighbours, and to about 0.03 electron. In our tests an imbalance of under 0.2 electron followed the gradient poorly.", "Where the asymmetry is near 1, Vzz's sign and axis say little."]}, "run_times": {"this_property": ["r²SCAN+rVV10 single point with electric field gradients (10 atoms, 196 k-points): 32 s on 4 vCPUs (Intel Xeon).", "r²SCAN+rVV10 single point (10 atoms, 196 k-points): 40 s on 4 vCPUs (Intel Xeon).", "Together these used 4.8 vCPU-minutes."]}}